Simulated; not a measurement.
{"formula": "Tb4Mg3Co2", "space_group": "P2/m", "property": "orbital make-up of the electronic states", "method": {"name": "r²SCAN, with Löwdin's projections of the states", "program": "our DFT code", "known_error": "In our tests on 61 crystals, our DFT code and VASP agreed within 0.05 eV on a centre and 1 point on a share nine times in ten, but another choice of orbitals often changes a share by 10 to 60% of itself, and typically moves a centre by 0.1 eV, or by 0.3 for an early metal's d and 0.7 for a metal's p."}, "notes": ["Our DFT code projects the states on free atoms' orbitals, made orthogonal by Löwdin's method, and our own script averages over energy, so counts and shares are approximate.", "A shell's centre is the mean energy of the middle 80% of its filled states, over all its element's atoms, and its marks are the means around their 10% and 90% points. Its count includes its share of the bonds, so a formally empty shell has one too.", "Energies are from the Fermi level, and states are counted down to −12 eV, or −17 for Tb 5d. A shell may have gaps between its marks, so its centre is a mean and needn't be a level. Weight in a distant band can pull a mark far out, and the centre too.", "Densities of states are of both spins, and are converged to about 5%, except beside narrow peaks and in dips. Those at the Fermi level are averaged over about 0.1 eV, so beside a steep edge they take in its tail.", "The rest of the states lies in shells that aren't named, such as most elements' outer s, or in no orbital, as between the atoms. Most metals' empty p shells aren't projected on, so their neighbours' counts and shares take in part of that weight.", "The d shell of Tb is wide enough to take in part of the neighbours' states, so its weight in the filled states and at the Fermi level can be too high.", "The remaining notes are on the crystal's structure and ground state.", "Tb is calculated as trivalent, with its 4f electrons held in the core, so their moment and levels are left out. Its PAW file is pslibrary's, regenerated with an added f projector that was set by agreement with VASP.", "r²SCAN puts the magnetic metals Cr, Fe and Co too low in energy beside many of their compounds, so one that has been made can seem unstable, most of all where that element is among its competing phases.", "r²SCAN can give a metal moments that are too large, or that the real one lacks, and can choose the wrong order."], "structure": {"cell": {"a": 7.619, "b": 3.606, "c": 8.374, "beta": 109.37}, "sites": [["Tb", "2m", 0.0943, 0, 0.7225], ["Tb", "2m", 0.3944, 0, 0.1784], ["Mg", "1b", 0, 0.5, 0], ["Mg", "2n", 0.2945, 0.5, 0.4998], ["Co", "2n", 0.3533, 0.5, 0.898]], "relaxed_in": "r²SCAN", "starting_structure": "a calculated one from the Materials Project"}, "values": {"filled_shells": {"Tb 5d": {"electrons_per_atom": 2.5, "centre_eV": -1.53, "lower_mark_eV": -3.3, "upper_mark_eV": -0.3}, "Co 3d": {"electrons_per_atom": 7.9, "centre_eV": -1.93, "lower_mark_eV": -3.1, "upper_mark_eV": -0.8}}, "states_at_the_fermi_level_per_eV_per_atom": 0.68, "mean_states_per_eV_per_atom_in_ranges_from_the_fermi_level": {"−1.5 to 0 eV": 0.93, "−0.3 to 0 eV": 0.79, "0 to 0.3 eV": 0.75, "0 to 1.5 eV": 0.74}, "shares_at_the_fermi_level_percent": {"Tb 5d": 59, "Co 3d": 14, "the rest": 28}, "states_at_the_fermi_level_per_eV_per_atom_of_its_element": {"Tb 5d": 0.89, "Co 3d": 0.41}}, "ground_state": {"method": "r²SCAN", "program": "our DFT code", "energy_above_hull_meV_per_atom": 3, "magnetic_order_without_4f_moments": "antiferromagnetic"}, "notes_on_the_results": {"notes": ["Within 1.5 eV of the Fermi level the density of states, per eV and atom and averaged over about 0.1 eV, is highest (1.41) at the lower end of that range. Within 1.5 eV of the Fermi level it is lowest (0.61) at +0.85 eV."]}, "run_times": {"this_property": ["Our DFT code, r²SCAN single point with density of states (18 atoms, 150 k-points, 810-point k-mesh for the density of states, spin-polarised): 2.2 min on 16 vCPUs (AMD EPYC)."]}}